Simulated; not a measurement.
{"material": "Sr(001) on TaB(111) (CrB structure)", "family": "metal films on borides", "design": {"metal": "Sr(001)", "substrate": "TaB(111)"}, "interface": "Sr(001) on TaB(111) (CrB structure)", "metal_structure": "fcc", "model": "A clean film on a clean face, at 0 K. It is strained to a common cell with at least six of its atoms to a layer, and never to a smaller one or a multiple of that, even where the two lattices match, so it usually meets the face at many different sites. The work of adhesion is the work to part them, or twice the metal's surface energy if that is less. The contact angle follows from it by the Young–Dupré equation.", "method": "r²SCAN+rVV10 with PAW at 450 eV, in the DFT code. The learned potential PET-MAD searched for the face's reconstruction and the film's placing, and DFT relaxed the lowest that it found, with the ceramic's lower half held and the film's outer layers rigid. There is no dipole correction. Each material's crystal and surface energy, and an insulator's band edges, were calculated once beforehand, and aren't among this design's timed runs.", "check_against_measurements": {"summary": "The work of adhesion was compared with published wetting, mostly read at second hand (Samsonov 1973, Passerone 2006 and 2007, and others). Nearly all is of liquid drops, whose works were divided by 0.78, the median ratio of the liquids' measured tensions to the calculated surface energies. On 18 pairs, changes were 1.21 J/m² off, against 1.36 for predicting none. All 18 were calculated to wet fully, though 13 were measured at over 90°, perhaps on oxidised faces. Each value is then twice the metal's surface energy, whatever the substrate. With one disputed pair, Cu on TiB₂, the method is no better than predicting no change. The height is unchecked. Those pairs are all on TiB₂, ZrB₂ and HfB₂, so the other borides are unchecked, as are films of Sb, Bi and compounds.", "properties": {"work of adhesion": {"bar": "missed, with an error in a change of 1.21 J/m² where at most 0.45 was allowed, and 55% of signs right where 80% were needed", "least_change_taken_as_resolved": "1.3 J/m²"}}}, "known_limit": "The work to part is the strained film's, while the metal's surface energy is the unstrained one. The contact angle, the cap on the work of adhesion and any interface energy therefore mix the two, and may be biased where the strain changes the film's area by over 5%, as it does in this cell. The size of that bias wasn't calculated.", "caution": "Some of these results are doubtful; see the notes after them.", "work_of_adhesion_J_per_m2": 0.84, "work_to_part_J_per_m2": 1.84, "work_to_part_before_sides_relax_J_per_m2": 2.14, "work_to_part_by_PET_MAD_J_per_m2": 1.74, "given_back_as_sides_relax_J_per_m2": {"film": 0.27, "ceramic": 0.03}, "contact_angle_degrees": 0, "metal_surface_energy_J_per_m2": 0.42, "ceramic_surface_energy_mean_of_both_faces_J_per_m2": 3.65, "first_layer_above_highest_ceramic_atom_angstrom": 2.4, "first_layer_to_nearest_ceramic_atom": {"Sr–B": {"least_angstrom": 2.75, "mean_angstrom": 2.86, "film_atoms": 7, "film_atoms_near_the_least": 6, "near_means_within_angstrom": 0.35}, "Sr–Ta": {"least_angstrom": 3.25, "mean_angstrom": 3.41, "film_atoms": 7, "film_atoms_near_the_least": 7, "near_means_within_angstrom": 0.35}}, "in_the_top_angstrom_of_a_cell_of_the_bare_face": "2 B and 2 Ta", "area_angstrom2": 122.1, "film_principal_strains": [0.0008, -0.0528], "angle_as_laid_between_film_shortest_in_plane_bond_and_face_shortest_repeat_degrees": 38.5, "k_mesh": [3, 2, 1], "crystals": ["TaB is indexed in Cmcm, with a = 3.272 Å, b = 8.666 Å, c = 3.150 Å, as DFT relaxed it. It started from the Crystallography Open Database's entry 2310099, which PET-MAD relaxed first."], "structure_relaxed_by_PET_MAD": {"cell_angstrom": [[-9.263, 0.0, 0.0], [1.164, -13.178, 0.0], [0.0, 0.0, 30.465]], "elements": ["B", "B", "B", "B", "B", "B", "Ta", "Ta", "Ta", "Ta", "Ta", "Ta", "Ta", "Ta", "Ta", "Ta", "Ta", "Ta", "B", "B", "B", "B", "B", "B", "B", "B", "B", "B", "B", "B", "Ta", "Ta", "Ta", "Ta", "Ta", "Ta", "Ta", "Ta", "Ta", "Ta", "Ta", "Ta", "B", "B", "B", "B", "B", "B", "B", "B", "B", "B", "B", "B", "Ta", "Ta", "Ta", "Ta", "Ta", "Ta", "Ta", "Ta", "Ta", "Ta", "Ta", "Ta", "B", "B", "B", "B", "B", "B", "B", "B", "B", "B", "B", "B", "Ta", "Ta", "Ta", "Ta", "Ta", "Ta", "Ta", "Ta", "Ta", "Ta", "Ta", "Ta", "B", "B", "B", "B", "B", "B", "Sr", "Sr", "Sr", "Sr", "Sr", "Sr", "Sr", "Sr", "Sr", "Sr", "Sr", "Sr", "Sr", "Sr", "Sr", "Sr", "Sr", "Sr", "Sr", "Sr", "Sr", "Sr", "Sr", "Sr", "Sr", "Sr", "Sr", "Sr"], "positions_angstrom": [[-5.724, -4.854, 5.5], [-1.093, -4.854, 5.5], [-4.569, -0.462, 5.5], [-9.2, -0.462, 5.5], [-2.249, -9.247, 5.5], [-6.88, -9.247, 5.5], [-2.296, -6.908, 5.654], [-6.928, -6.908, 5.654], [-1.14, -2.515, 5.654], [-5.772, -2.515, 5.654], [-8.084, -11.3, 5.654], [-3.452, -11.3, 5.654], [-4.594, -8.632, 6.122], [0.038, -8.632, 6.122], [-3.438, -4.24, 6.122], [-8.069, -4.24, 6.122], [-1.118, -13.025, 6.122], [-5.749, -13.025, 6.122], [-4.687, -6.254, 6.036], [-0.056, -6.254, 6.036], [-3.531, -1.862, 6.036], [-8.163, -1.862, 6.036], [-1.211, -10.647, 6.036], [-5.843, -10.647, 6.036], [-5.702, -7.149, 7.627], [-1.07, -7.149, 7.627], [-4.546, -2.756, 7.627], [0.086, -2.756, 7.627], [-2.226, -11.541, 7.627], [-6.858, -11.541, 7.627], [-5.806, -4.769, 7.821], [-1.175, -4.769, 7.821], [-4.65, -0.377, 7.821], [-0.019, -0.377, 7.821], [-2.33, -9.162, 7.821], [-6.962, -9.162, 7.821], [-3.451, -6.524, 8.265], [-8.083, -6.524, 8.265], [-2.296, -2.131, 8.265], [-6.927, -2.131, 8.265], [0.024, -10.916, 8.265], [-4.607, -10.916, 8.265], [-4.722, -8.538, 8.452], [-0.09, -8.538, 8.452], [-3.566, -4.145, 8.452], [-8.198, -4.145, 8.452], [-1.246, -12.93, 8.452], [-5.878, -12.93, 8.452], [-4.539, -5.027, 9.867], [0.087, -5.031, 9.859], [-3.381, -0.641, 9.842], [-8.018, -0.641, 9.852], [-1.062, -9.421, 9.846], [-5.693, -9.424, 9.847], [-5.8, -7.044, 10.032], [-1.174, -7.044, 10.035], [-4.646, -2.654, 10.033], [-0.02, -2.658, 10.039], [-2.324, -11.438, 10.031], [-6.953, -11.44, 10.032], [-3.447, -8.797, 10.437], [-8.077, -8.794, 10.43], [-2.296, -4.398, 10.457], [-6.928, -4.406, 10.436], [-1.13, -0.016, 10.436], [-5.771, -0.012, 10.447], [-3.562, -6.415, 10.661], [-8.193, -6.419, 10.651], [-2.389, -2.029, 10.648], [-7.042, -2.028, 10.639], [-0.079, -10.813, 10.642], [-4.702, -10.818, 10.654], [-4.531, -7.314, 12.169], [0.112, -7.319, 12.165], [-3.392, -2.908, 12.263], [-8.025, -2.928, 12.187], [-1.039, -11.697, 12.157], [-5.671, -11.712, 12.173], [-4.644, -4.934, 12.254], [-0.024, -4.946, 12.236], [-3.471, -0.531, 12.174], [-8.122, -0.553, 12.217], [-1.166, -9.334, 12.201], [-5.797, -9.339, 12.2], [-2.285, -6.686, 12.627], [-6.919, -6.661, 12.605], [-1.148, -2.273, 12.665], [-5.78, -2.29, 12.578], [-8.057, -11.057, 12.59], [-3.432, -11.065, 12.629], [-3.477, -8.714, 12.733], [-8.1, -8.708, 12.718], [-2.344, -4.305, 12.762], [-6.96, -4.321, 12.726], [0.001, -13.1, 12.733], [-4.611, -13.116, 12.778], [-9.123, -7.839, 15.068], [-4.69, -7.828, 15.033], [-11.485, -4.743, 15.469], [-9.963, -11.831, 15.047], [-5.698, -11.916, 15.046], [-6.63, -16.523, 15.109], [-12.167, -14.741, 15.23], [-12.508, -7.824, 18.836], [-8.866, -5.861, 18.851], [-5.083, -4.214, 18.656], [-11.291, -11.674, 18.852], [-7.28, -9.779, 18.628], [-9.446, -15.277, 18.654], [-5.628, -13.679, 18.851], [-9.998, -8.807, 21.932], [-6.195, -6.925, 21.932], [-11.654, -5.042, 21.932], [-8.342, -12.572, 21.932], [-4.539, -10.69, 21.932], [-6.687, -16.337, 21.932], [-12.146, -14.455, 21.932], [-12.728, -7.866, 24.965], [-8.925, -5.983, 24.965], [-5.121, -4.101, 24.965], [-11.072, -11.631, 24.965], [-7.269, -9.748, 24.965], [-9.416, -15.396, 24.965], [-5.613, -13.513, 24.965]]}, "structure_relaxed_by_DFT": {"cell_angstrom": [[-9.263, 0.0, 0.0], [1.164, -13.178, 0.0], [0.0, 0.0, 30.465]], "elements": ["B", "B", "B", "B", "B", "B", "Ta", "Ta", "Ta", "Ta", "Ta", "Ta", "Ta", "Ta", "Ta", "Ta", "Ta", "Ta", "B", "B", "B", "B", "B", "B", "B", "B", "B", "B", "B", "B", "Ta", "Ta", "Ta", "Ta", "Ta", "Ta", "Ta", "Ta", "Ta", "Ta", "Ta", "Ta", "B", "B", "B", "B", "B", "B", "B", "B", "B", "B", "B", "B", "Ta", "Ta", "Ta", "Ta", "Ta", "Ta", "Ta", "Ta", "Ta", "Ta", "Ta", "Ta", "B", "B", "B", "B", "B", "B", "B", "B", "B", "B", "B", "B", "Ta", "Ta", "Ta", "Ta", "Ta", "Ta", "Ta", "Ta", "Ta", "Ta", "Ta", "Ta", "B", "B", "B", "B", "B", "B", "Sr", "Sr", "Sr", "Sr", "Sr", "Sr", "Sr", "Sr", "Sr", "Sr", "Sr", "Sr", "Sr", "Sr", "Sr", "Sr", "Sr", "Sr", "Sr", "Sr", "Sr", "Sr", "Sr", "Sr", "Sr", "Sr", "Sr", "Sr"], "positions_angstrom": [[-5.724, -4.854, 5.5], [-1.093, -4.854, 5.5], [-4.569, -0.462, 5.5], [-9.2, -0.462, 5.5], [-2.249, -9.247, 5.5], [-6.88, -9.247, 5.5], [-2.296, -6.908, 5.654], [-6.928, -6.908, 5.654], [-1.14, -2.515, 5.654], [-5.772, -2.515, 5.654], [-8.084, -11.3, 5.654], [-3.452, -11.3, 5.654], [-4.594, -8.632, 6.122], [0.038, -8.632, 6.122], [-3.438, -4.24, 6.122], [-8.069, -4.24, 6.122], [-1.118, -13.025, 6.122], [-5.749, -13.025, 6.122], [-4.687, -6.254, 6.036], [-0.056, -6.254, 6.036], [-3.531, -1.862, 6.036], [-8.163, -1.862, 6.036], [-1.211, -10.647, 6.036], [-5.843, -10.647, 6.036], [-5.702, -7.149, 7.627], [-1.07, -7.149, 7.627], [-4.546, -2.756, 7.627], [0.086, -2.756, 7.627], [-2.226, -11.541, 7.627], [-6.858, -11.541, 7.627], [-5.806, -4.769, 7.821], [-1.175, -4.769, 7.821], [-4.65, -0.377, 7.821], [-0.019, -0.377, 7.821], [-2.33, -9.162, 7.821], [-6.962, -9.162, 7.821], [-3.451, -6.524, 8.265], [-8.083, -6.524, 8.265], [-2.296, -2.131, 8.265], [-6.927, -2.131, 8.265], [0.024, -10.916, 8.265], [-4.607, -10.916, 8.265], [-4.722, -8.538, 8.452], [-0.09, -8.538, 8.452], [-3.566, -4.145, 8.452], [-8.198, -4.145, 8.452], [-1.246, -12.93, 8.452], [-5.878, -12.93, 8.452], [-4.55, -5.032, 9.854], [0.082, -5.033, 9.846], [-3.388, -0.643, 9.836], [-8.025, -0.645, 9.838], [-1.068, -9.427, 9.83], [-5.7, -9.426, 9.834], [-5.818, -7.04, 10.033], [-1.189, -7.04, 10.033], [-4.659, -2.654, 10.036], [-0.034, -2.652, 10.041], [-2.34, -11.435, 10.033], [-6.967, -11.437, 10.03], [-3.461, -8.787, 10.449], [-8.092, -8.784, 10.438], [-2.309, -4.391, 10.462], [-6.938, -4.393, 10.448], [-1.142, -0.005, 10.446], [-5.782, -0.001, 10.454], [-3.57, -6.412, 10.656], [-8.195, -6.412, 10.644], [-2.39, -2.014, 10.641], [-7.039, -2.021, 10.63], [-0.083, -10.808, 10.638], [-4.705, -10.814, 10.652], [-4.577, -7.329, 12.195], [0.06, -7.334, 12.193], [-3.44, -2.92, 12.293], [-8.076, -2.944, 12.227], [-1.076, -11.714, 12.177], [-5.713, -11.725, 12.189], [-4.66, -4.946, 12.212], [-0.044, -4.956, 12.195], [-3.498, -0.545, 12.16], [-8.131, -0.562, 12.177], [-1.186, -9.347, 12.154], [-5.811, -9.346, 12.164], [-2.327, -6.676, 12.639], [-6.969, -6.658, 12.623], [-1.185, -2.263, 12.671], [-5.825, -2.284, 12.592], [-8.092, -11.046, 12.606], [-3.466, -11.062, 12.65], [-3.507, -8.724, 12.752], [-8.13, -8.71, 12.733], [-2.366, -4.316, 12.759], [-6.999, -4.329, 12.742], [-0.026, -13.099, 12.745], [-4.646, -13.124, 12.785], [-9.268, -7.887, 15.102], [-4.813, -7.823, 15.065], [-11.687, -4.68, 15.489], [-10.016, -11.856, 15.103], [-5.846, -11.912, 15.065], [-6.73, -16.556, 15.176], [-12.325, -14.591, 15.307], [-12.523, -7.835, 18.77], [-8.883, -5.845, 18.765], [-5.112, -4.177, 18.681], [-11.334, -11.629, 18.788], [-7.32, -9.776, 18.632], [-9.469, -15.251, 18.581], [-5.65, -13.681, 18.795], [-10.007, -8.813, 21.878], [-6.203, -6.93, 21.878], [-11.663, -5.048, 21.878], [-8.351, -12.578, 21.878], [-4.547, -10.695, 21.878], [-6.695, -16.343, 21.878], [-12.154, -14.46, 21.878], [-12.737, -7.871, 24.911], [-8.933, -5.989, 24.911], [-5.129, -4.106, 24.911], [-11.081, -11.636, 24.911], [-7.277, -9.754, 24.911], [-9.425, -15.402, 24.911], [-5.621, -13.519, 24.911]]}, "work_of_adhesion_is_capped": "The calculated work to part is larger than the metal's own work of cohesion, so the work of adhesion is the latter. The work to part is the interface's, and a margin of under about 0.1 J/m² doesn't settle which would break first.", "notes_on_the_results": {"warnings": ["The first layer's atoms have moved sideways against one another by 1.2 Å in rms, so that layer has turned or rearranged under the rest of the film, and the results are for that structure. In PET-MAD this placing takes 1.74 J/m² to part, against a median of 1.73 for all 16."]}, "run_times": ["search of a film's placings with PET-MAD (124 atoms): 211 s on 16 vCPUs (AMD EPYC).", "r²SCAN+rVV10 relaxation of a slab, 5 runs (28 to 124 atoms): 60 to 806 s each on 16 vCPUs (AMD EPYC, Intel Xeon)."]}